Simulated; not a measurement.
{"formula": "SrZnF4", "space_group": "P2_1/c", "property": "band gap", "method": {"name": "HSE06, without phonons or spin–orbit coupling, but for the values that name the coupling", "program": "dft"}, "notes": ["Coordinates of k are in the reciprocal axes of the conventional cell."], "caution": "The crystal's structure or ground state is in some doubt; see the notes after the results.", "structure": {"cell": {"a": 5.372, "b": 5.622, "c": 5.48, "beta": 94.97}, "sites": [["Sr", "2a", 0, 0, 0], ["Zn", "2d", 0.5, 0, 0.5], ["F", "4e", 0.1862, 0.1418, 0.3931], ["F", "4e", 0.3426, 0.7027, 0.2697]], "relaxed_in": "r²SCAN", "starting_structure": "a calculated one from the Alexandria database"}, "values": {"band_gap_eV": 7.15, "gap_type": "indirect", "valence_top_at": "zone-boundary point k = (0.5, 0, 0)", "conduction_bottom_at": "Γ", "least_direct_gap_eV": 7.27, "least_direct_gap_at": "Γ", "band_gap_with_spin_orbit_eV": 7.14}, "ground_state": {"method": "r²SCAN", "program": "dft", "energy_above_hull_meV_per_atom": 52, "band_gap_eV": 5.41, "magnetic_order": "none"}, "notes_on_the_results": {"notes": ["The gap with spin–orbit coupling is HSE06's, less the 0.01 eV that the coupling takes from the gap in r²SCAN on this structure.", "The remaining notes are on the crystal's structure and ground state.", "Another structure of this formula, one built by analogy with a form of BaZnF₄, in space group Cmc2_1, lies 37 meV per atom below the crystal.", "Another structure of this formula, a measured one (COD 1529059) in space group I4_1/a, lies 35 meV per atom below the crystal."], "on_the_method": {"known_error": "In our tests on 19 halides to which it gave over 6 eV, HSE06 was 2 eV narrower than the measured gap on average."}}, "run_times": {"this_property": ["HSE06 single point with band energies (12 atoms, 36 k-points, bands at 7 k-points): 15 s on 16 vCPUs (Intel Xeon).", "r²SCAN+SOC single point with band energies (12 atoms, 54 k-points, with a search for the band edges over many further k-points): 13 s on 16 vCPUs (Intel Xeon).", "Together these used 7.5 vCPU-minutes.", "Of these, the runs added for a study of the band edges with spin–orbit coupling (methods run: r²SCAN+SOC) used 3.5 vCPU-minutes.", "A calculation may also rest on runs that weren't added for it."]}}